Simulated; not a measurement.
{"conductor": "CuAl2 (θ phase)", "boundary": "(114)[1-10] symmetric tilt boundary", "disorientation_deg": 32, "series": ["The resistance of grain boundaries in CuAl2 (θ phase): symmetric tilt about [1-10]", "The resistance of grain boundaries in CuAl2 (θ phase): twins by 180° about the boundary's normal", "The resistance of the (114)[1-10] symmetric tilt boundary in θ phase conductors"], "method": "Landauer transmission at zero bias between two semi-infinite perfect crystals, from plane-wave PAW DFT in our DFT code, in r²SCAN, PBEsol and LAK (the meta-GGA of Lebeda, Aschebrock and Kümmel), all on one structure. The junction's potential comes from a slab of 256 atoms, with about 15 Å or more of each crystal, k-points that span 57 Å or more, Fermi–Dirac occupations at 300 K and no search for lower electronic states. Each crystal's potential comes from a bulk run of its own. The plane waves fade out smoothly around 450 eV in r²SCAN, 360 eV in PBEsol and 570 eV in LAK. The conductance per area, G, is averaged over the electrons' energies at 300 K, with the atoms at rest, and is summed over 643 inequivalent k-points in r²SCAN, which the program refined. With G₁ and G₂ the perfect crystals' ballistic conductances, the specific resistance is 1/G − (1/G₁ + 1/G₂)/2, a formula that takes the arriving electrons' directions to be randomised. 1 fΩ m² is 10⁻¹⁵ Ω m². In r²SCAN, PBEsol and LAK we left out the program's second self-consistent run, at 300 K and on refined k-points.", "structure_found_by": "The clean boundary is flat, ordered and at 0 K. 3,540 trials on interatomic potentials, ranked by the learned potential PET-MAD, proposed its forms, at the crystal's own composition. r²SCAN relaxed the best in a periodic bicrystal, whose boundaries are about 13 Å apart, and this is the lowest that ended soundly, or the simplest that ties with it. It was then set between two perfect crystals at r²SCAN's lattice, which were held at the offset of that bicrystal's grains, and r²SCAN relaxed the 19 Å between them again, in a slab with about 7 Å or more of each.", "tests": "On 15 ordered grain boundaries in 11 conductors, 25 Å of each crystal in the slab changed the resistance by at most 0.5%. Relaxing a region about 10 Å thicker around each of those boundaries changed its resistance by at most 2%. As a second code, SIESTA with TBtrans repeated 200 of our smaller ordered boundaries in PBEsol, on the same structures and by the same formula. Of those, 95 had a guest, and 183 were drawn at random. It gave no result on 2 more. Our DFT code's whole resistance differed from SIESTA's by a median 1.3%, and by at most 20%.", "lab_check": "We found no usable measurement of the resistance of a boundary or fault in such a compound. On elemental metals' clean boundaries this method missed its lab check, as in earlier studies, since real polycrystals resisted up to several times as much.", "doubts": ["Some of these results are doubtful; see the notes after them."], "results": {"r²SCAN": {"specific_resistance_fOhm_m2": 1.05, "conductance_per_fOhm_m2": 0.5037, "perfect_crystal's_ballistic_conductance_per_fOhm_m2": 1.07, "percent_of_channels_reflected": 52.7, "program's_estimate_of_the_k_sum's_error_in_the_conductance_percent": 0.8}, "PBEsol": {"specific_resistance_fOhm_m2": 1.0, "conductance_per_fOhm_m2": 0.5224, "perfect_crystal's_ballistic_conductance_per_fOhm_m2": 1.1, "percent_of_channels_reflected": 52.5, "program's_estimate_of_the_k_sum's_error_in_the_conductance_percent": 0.8}, "LAK": {"specific_resistance_fOhm_m2": 1.09, "conductance_per_fOhm_m2": 0.4878, "perfect_crystal's_ballistic_conductance_per_fOhm_m2": 1.04, "percent_of_channels_reflected": 53.3, "program's_estimate_of_the_k_sum's_error_in_the_conductance_percent": 0.9}}, "range_across_methods_as_percent_of_their_mean": 8.3, "resistivity_that_one_such_boundary_across_a_line_every_10_nm_would_add_uOhm_cm": {"r²SCAN": 10.5, "PBEsol": 10.0, "LAK": 10.9}, "copper_calculated_likewise": {"boundary": "Σ5 (210)[001] symmetric tilt boundary", "specific_resistance_fOhm_m2": {"r²SCAN": 0.142, "PBEsol": 0.14, "LAK": 0.146}, "this_boundary's_over_that": {"r²SCAN": 7.4, "PBEsol": 7.1, "LAK": 7.5}}, "the_boundary": {"about": "In r²SCAN, for the clean boundary in the periodic bicrystal. A bond joins unlike atoms within 3.2 Å. An atom is disturbed if its neighbours lie, as a root mean square, over a tenth of the shortest bond from their places in either grain. So small an energy is sensitive to the k-points. ", "lattice_constants_A": [6.001, 6.001, 4.8], "energy_J_m2": 0.217, "excess_volume_A3_per_A2": 0.0, "repeat's_area_A2": 74.9, "the_boundary's_plane_is": "a glide plane", "disturbed_atoms_per_nm2": 34.7, "net_bonds_missing_per_nm2": 0.0, "shortest_distances_A": {"bicrystal": {"Al–Al": 2.63, "Al–Cu": 2.41, "Cu–Cu": 2.34}, "bulk": {"Al–Al": 2.7, "Al–Cu": 2.56, "Cu–Cu": 2.4}}}, "its_electrons": {"method": "r²SCAN", "percent_reflected_at_0.15_eV_below_the_Fermi_level_at_it_and_0.15_eV_above": [53, 53, 53], "least_and_most_Bader_charge_e": {"between_the_crystals": {"Al": [0.84, 1.25], "Cu": [-2.38, -1.47]}, "in_the_lower_crystal": {"Al": 1.06, "Cu": -2.12}}}, "structure": {"repeat_in_the_plane_A": [[8.4873, 0.0, 0.0], [-4.2436, 8.82, 0.0]], "lower_crystal": {"fills_the_heights_below_A": 3.071, "vectors_A": [[-8.4873, 0.0, 0.0], [-4.2436, -8.82, 0.0], [4.2436, 4.0835, 1.1547]], "atoms_A": [["Cu", -1.061, 4.247, 6.928], ["Cu", -1.061, 3.594, 9.238], ["Al", -3.183, 7.916, 6.719], ["Al", 1.061, 4.662, 8.293], ["Al", -0.291, 6.615, 6.351], ["Al", -1.831, 5.962, 8.66]]}, "atoms_between_A": [["Al", 5.305, 4.494, 3.251], ["Cu", 3.183, 0.816, 3.457], ["Cu", 7.428, 0.821, 3.47], ["Al", 1.059, 5.981, 3.656], ["Al", -1.836, 7.268, 4.036], ["Al", 3.962, 7.275, 4.04], ["Al", 1.067, 8.572, 4.418], ["Cu", -1.06, 4.903, 4.616], ["Cu", 3.182, 4.915, 4.616], ["Al", 1.061, 1.231, 4.828], ["Al", 6.651, 2.532, 5.198], ["Al", 3.954, 2.54, 5.173], ["Al", 1.062, 3.841, 5.539], ["Cu", 7.431, 0.166, 5.785], ["Cu", 3.188, 0.174, 5.756], ["Al", 5.31, 5.338, 5.969], ["Al", -0.276, 6.628, 6.326], ["Al", 2.417, 6.637, 6.354], ["Al", -3.186, 7.933, 6.725], ["Cu", -1.056, 4.246, 6.919], ["Cu", 3.189, 4.258, 6.902], ["Al", 5.323, 0.588, 7.133], ["Al", 2.396, 1.895, 7.467], ["Al", -0.293, 1.884, 7.526], ["Al", 5.32, 3.19, 7.844], ["Cu", -1.041, 8.354, 8.053], ["Cu", 3.184, 8.341, 8.13], ["Al", 1.054, 4.673, 8.252], ["Al", -1.862, 6.012, 8.577], ["Al", 3.948, 6.004, 8.656], ["Al", 1.099, 7.293, 9.037], ["Cu", 3.189, 3.617, 9.185], ["Cu", -1.069, 3.604, 9.254], ["Al", -3.178, 8.789, 9.409], ["Al", 4.052, 1.263, 9.718], ["Al", 6.749, 1.245, 9.897], ["Al", 1.051, 2.538, 10.184], ["Cu", -1.012, 7.768, 10.372], ["Al", 5.308, 4.143, 10.523], ["Cu", 3.192, 7.652, 10.543], ["Al", -0.319, 5.405, 10.75], ["Al", 2.346, 5.232, 10.886], ["Al", -3.088, 6.743, 11.268], ["Cu", 3.232, 2.925, 11.429], ["Cu", -1.018, 3.094, 11.668], ["Al", 1.093, 8.323, 11.734], ["Al", 2.667, 0.585, 12.179], ["Al", -0.225, 0.514, 12.239], ["Al", 5.303, 2.193, 12.429], ["Cu", -0.937, 6.959, 12.674], ["Cu", 1.184, 2.549, 12.73], ["Al", 3.181, 6.603, 12.975], ["Al", -2.347, 4.924, 13.165], ["Al", 0.545, 4.995, 13.225], ["Al", 3.215, 3.913, 13.67], ["Cu", -3.14, 7.504, 13.736], ["Cu", 1.11, 7.335, 13.975], ["Al", -0.966, 2.333, 14.136], ["Al", 4.468, 0.822, 14.519], ["Al", 1.803, 0.995, 14.654], ["Cu", 5.314, 3.242, 14.862], ["Al", 3.187, 8.553, 14.881], ["Cu", 1.11, 3.358, 15.032], ["Al", -1.07, 6.948, 15.22], ["Al", 4.627, 5.655, 15.507], ["Al", 1.93, 5.673, 15.687], ["Al", -1.056, 4.379, 15.995], ["Cu", -3.19, 8.014, 16.151], ["Cu", 1.067, 8.027, 16.219], ["Al", 3.22, 2.883, 16.367], ["Al", 6.07, 1.594, 16.749], ["Al", 0.26, 1.602, 16.827], ["Al", 3.176, 0.263, 17.152], ["Cu", 5.306, 3.931, 17.274], ["Cu", 1.081, 3.944, 17.351], ["Al", 3.199, 7.6, 17.561], ["Al", -2.415, 6.294, 17.878], ["Al", 0.274, 6.305, 17.937], ["Al", 3.201, 4.998, 18.271], ["Cu", 1.067, 8.668, 18.502], ["Cu", -3.178, 8.656, 18.486], ["Al", -1.065, 3.523, 18.679], ["Al", 4.539, 2.227, 19.05], ["Al", 1.845, 2.218, 19.078], ["Al", 7.432, 0.928, 19.435], ["Cu", 1.066, 4.584, 19.648], ["Cu", 5.309, 4.576, 19.62], ["Al", -1.059, 8.251, 19.865], ["Al", 1.833, 6.95, 20.231], ["Al", 4.529, 6.942, 20.206], ["Al", -1.061, 5.641, 20.576], ["Cu", 5.304, 0.505, 20.788], ["Cu", 1.062, 0.493, 20.788], ["Al", 3.189, 4.162, 20.987], ["Al", 6.084, 2.865, 21.364], ["Al", 0.286, 2.858, 21.369], ["Al", 3.181, 1.571, 21.748], ["Cu", 5.306, 5.231, 21.934], ["Cu", 1.061, 5.226, 21.947], ["Al", 7.427, 0.084, 22.153]], "upper_crystal": {"fills_the_heights_above_A": 22.333, "vectors_A": [[8.4873, 0.0, 0.0], [4.2436, 8.82, 0.0], [-4.2436, -4.0835, 1.1547]], "atoms_A": [["Cu", 5.305, 4.573, 19.63], ["Cu", 5.305, 5.226, 21.94], ["Al", 7.426, 0.905, 19.421], ["Al", 3.183, 4.158, 20.995], ["Al", 4.534, 2.205, 19.053], ["Al", 6.075, 2.858, 21.362]]}}, "notes_on_the_results": {"doubts": ["Its disturbed atoms lie in separate layers, or spread over more than 9 Å, so it may include a fault beside the named boundary, and its values are those of the whole."]}, "run_times": ["r²SCAN relaxation between two leads, in our DFT code (172 atoms): 76 s on 32 vCPUs (AMD EPYC).", "r²SCAN transmission in our DFT code (256 atoms): 223 s on one H100.", "PBEsol transmission in our DFT code (256 atoms): 180 s on one H100.", "LAK transmission in our DFT code (256 atoms): 314 s on one H100."]}